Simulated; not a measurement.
{"formula": "Mg2AgAu9", "space_group": "P4/mmm", "property": "relaxed structure and formation energy", "method": {"name": "r²SCAN", "program": "dft", "known_error": "On alloys and other crystals with few anions or none in our tests, it missed measured formation enthalpies by 0.05 eV per atom and volumes by 1.5% on average. Its competing phases and elements may have used any of our builds. Put on one zero, their energies agreed within 0.13 meV per atom in nine of ten, but about one magnetic run in fifty ended in another state."}, "notes": ["A learned potential took the relaxation's first steps, and DFT finished it. No distortion of lower symmetry was looked for, except any that an order of spins or orbitals brings, so the crystal may be unstable against one.", "The values with spin–orbit coupling rest on a further run, with no atom moved. All the others leave it out.", "The hull is built from a list of measured and predicted phases of these elements, in the same method. Most of those were relaxed by a learned potential and then loosely by DFT, which in a few left the potential's cell as it was.", "In our tests the cohesive energies of 22 transition metals missed by 0.4 eV per atom on average, and a compound carries its elements' errors in proportion.", "The states at the Fermi level are averaged over about 0.1 eV.", "A label such as Au1 counts that element's sites, in the structure's order.", "The formation energy is relative to hcp Mg, fcc Ag and fcc Au.", "Our list of phases has no other structure of this formula, so none was compared."], "structure": {"cell": {"a": 4.096, "c": 12.391}, "sites": [["Mg", "2g", 0, 0, 0.332], ["Ag", "1a", 0, 0, 0], ["Au", "1c", 0.5, 0.5, 0], ["Au", "2e", 0, 0.5, 0.5], ["Au", "2h", 0.5, 0.5, 0.3344], ["Au", "4i", 0, 0.5, 0.1694]], "relaxed_in": "r²SCAN", "before_relaxation": {"source": "a calculated one from the Alexandria database", "space_group": "P4/mmm", "cell": {"a": 4.188, "c": 12.224}, "sites": [["Mg", "2g", 0, 0, 0.3316], ["Ag", "1a", 0, 0, 0], ["Au", "1c", 0.5, 0.5, 0], ["Au", "2e", 0, 0.5, 0.5], ["Au", "2h", 0.5, 0.5, 0.3341], ["Au", "4i", 0, 0.5, 0.1692]]}}, "values": {"formation_energy_eV_per_atom": -0.285, "energy_above_hull_meV_per_atom": 8, "cohesive_energy_eV_per_atom": 3.38, "band_gap_eV": 0.0, "states_at_fermi_level_per_eV_per_atom": 0.28, "unenhanced_sommerfeld_coefficient_mJ_per_K2_per_mol_of_atoms": 0.66, "density_g_per_cm3": 15.41, "volume_Å3_per_atom": 17.33, "magnetic_order": "none", "formation_energy_with_spin_orbit_eV_per_atom": -0.291, "band_gap_with_spin_orbit_eV": 0.0, "states_at_fermi_level_with_spin_orbit_per_eV_per_atom": 0.3, "dimensions_of_bonding": 3, "is_polar": false, "nearest_neighbours_Å": {"Mg–Au": 2.87, "Au–Au": 2.89, "Ag–Au": 2.9}, "neighbours": {"Mg": "12 Au (4 at 2.87, 4 at 2.90 and 4 at 2.92 Å) [cuboctahedron]", "Ag": "12 Au (4 at 2.90 and 8 at 2.93 Å) [cuboctahedron]", "Au1": "4 Ag at 2.90 Å and 8 Au at 2.93 Å [cuboctahedron]", "Au2": "8 Au at 2.90 Å and 4 Mg at 2.92 Å [cuboctahedron]", "Au3": "8 Au (4 at 2.89 and 4 at 2.90 Å) and 4 Mg at 2.90 Å [cuboctahedron]", "Au4": "2 Mg at 2.87 Å, 8 Au (2 at 2.89, 4 at 2.90 and 2 at 2.93 Å) and 2 Ag at 2.93 Å [cuboctahedron]"}, "lowest_mixture_of_other_formulas": [{"formula": "Mg3Au10", "space_group": "P6_3/m", "share_of_atoms": 0.722, "formation_energy_eV_per_atom": -0.382, "structure_is_by_analogy": true}, {"formula": "AgAu3", "space_group": "Pm-3m", "share_of_atoms": 0.185, "formation_energy_eV_per_atom": -0.06, "structure_is_from": "the Materials Project"}, {"formula": "Ag2Au3", "space_group": "P4/m", "share_of_atoms": 0.093, "formation_energy_eV_per_atom": -0.071, "structure_is_from": "OQMD"}], "energy_above_that_mixture_meV_per_atom": 8}, "notes_on_the_results": {"notes": ["The relaxed crystal is itself among the listed phases, one from Alexandria.", "No lower state came from starting with parallel spins."]}, "run_times": {"relaxation_and_ground_state": ["The learned potential PET-MAD, first guess at the structure, which DFT may not use (12 atoms): 15 s on 4 vCPUs (AMD EPYC).", "r²SCAN single point, 5 runs (12 atoms): from 11 s (144 k-points, light settings) to 20 s (432 k-points) on 4 vCPUs (AMD EPYC), summing to 76 s.", "r²SCAN relaxation, 2 runs (12 atoms, 6 steps): 9 s (243 k-points) and 22 s (432 k-points) on 16 vCPUs (AMD EPYC).", "r²SCAN single point with band energies (12 atoms, 200 k-points, bands at 123 k-points): 14 s on 16 vCPUs (AMD EPYC).", "r²SCAN single point with density of states (12 atoms, 147 k-points, 1,176-point k-mesh for the density of states): 12 s on 16 vCPUs (AMD EPYC).", "r²SCAN+SOC single point with density of states (12 atoms, 147 k-points, 1,176-point k-mesh for the density of states): 41 s on 16 vCPUs (AMD EPYC).", "Together these used 32 vCPU-minutes."]}}